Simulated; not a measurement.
{"formula": "Na2PaPuS4", "space_group": "P2/m", "property": "plasma frequency and Fermi velocity", "method": {"name": "r²SCAN", "program": "The DFT code and BoltzTraP2 26.3.1", "known_error": "In our tests on 28 metals, its plasma frequencies missed the measured ones by 13% in the median and were mostly too high, most of all in the magnets Fe and FeSn, at 1.7 and 2.6 times the measured."}, "notes": ["BoltzTraP2 interpolated the bands from 826 irreducible k-points. The sums over the Fermi surface are at 300 K, without spin–orbit coupling. The plasma frequency is Drude's, unscreened. All electrons are taken to have one mean free path λ, which isn't calculated. Correlations that make electrons heavier are left out.", "In reality an actinide's 5f bands are much changed by spin–orbit coupling and by correlation, which are left out, so these figures are only a rough guide wherever those bands reach the Fermi level.", "These are the figures of the magnetic order that is given, and can change much with that order.", "The remaining notes are on the crystal's structure and ground state.", "Few compounds of Pa have been made, so a missing competing phase is likelier than usual.", "A partly filled 5f shell has several states in r²SCAN, and a calculation can end in one that is up to 0.1 eV per atom above the lowest, with another gap and another ranking of the magnetic orders.", "The ground state's moments on protactinium and plutonium are the spins alone, without the orbital moments that spin–orbit coupling brings. The real moments on protactinium and plutonium, and their order, may be quite different, or they may vanish.", "r²SCAN puts the filled 5f levels of protactinium and plutonium too high and the empty ones too low, which can close a gap, and then makes its magnetic order unreliable.", "r²SCAN can give a metal moments that are too large, or that the real one lacks, and can choose the wrong order."], "caution": "The crystal's structure or ground state is in some doubt; see the notes after the results.", "structure": {"cell": {"a": 6.98, "b": 4.016, "c": 7.087, "beta": 109}, "sites": [["Na", "1a", 0, 0, 0], ["Na", "1e", 0.5, 0.5, 0], ["Pa", "1f", 0, 0.5, 0.5], ["Pu", "1g", 0.5, 0, 0.5], ["S", "2m", 0.2382, 0, 0.7339], ["S", "2n", 0.2468, 0.5, 0.2647]], "relaxed_in": "r²SCAN", "starting_structure": "a calculated one from the Alexandria database"}, "values": {"plasma_frequency_eV": 0.91, "rms_fermi_velocity_1e5_m_per_s": 1.55, "resistivity_times_mean_free_path_1e-16_ohm_m2": 95.0, "lowest_plasma_frequency_eV": 0.57, "highest_plasma_frequency_eV": 1.31, "resistivity_times_mean_free_path_along_best_axis_1e-16_ohm_m2": 44.8, "resistivity_times_mean_free_path_along_worst_axis_1e-16_ohm_m2": 238, "spin_polarisation_of_current_percent": 100}, "ground_state": {"method": "r²SCAN", "program": "dft", "energy_above_hull_meV_per_atom": 35, "magnetic_order": "ferromagnetic", "kind_of_order_is_decided_in_this_method": false}, "notes_on_the_results": {"notes": ["The plasma frequency is 1.31 eV along b, 0.68 at 13° from the normal to the ab plane and 0.57 at 13° from a, with a root mean square of 0.91.", "The resistivity times λ is 44.8 × 10⁻¹⁶ Ω m² along b, 198 at 14° from the normal to the ab plane and 238 at 14° from a, with a harmonic mean of 95.0.", "The mean plasma frequency is 0.91 eV for the majority spin and 0.00 eV for the minority spin, which add in squares. In these sums the two spins have 0.31 and 0.00 states per eV and atom. With one relaxation time, the current's spin polarisation is 100%, in favour of the majority spin.", "The remaining notes are on the crystal's structure and ground state.", "The magnetic order is undecided, since the lowest states are too close to rank with confidence."]}, "run_times": {"this_property": ["r²SCAN single point with band energies, 5 runs (8 atoms, 504 k-points, spin-polarised): from 98 s (bands at 320 k-points) to 2.0 min (bands at 113 k-points) on 16 vCPUs (Intel Xeon), summing to 9.6 min.", "BoltzTraP2, band interpolation and Boltzmann transport, 3 runs (8 atoms, 10 bands): from 3 s (113 irreducible k-points) to 5 s (826 irreducible k-points) on 4 vCPUs (Intel Xeon), summing to 11 s.", "Together these used 2.6 vCPU-hours."]}}